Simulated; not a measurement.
{"formula": "EuMgPb", "space_group": "Pnma", "property": "magnetic ground state among collinear orders", "method": {"name": "r²SCAN", "program": "dft", "known_error": "On compounds whose moments are Eu's in our tests, it told rightly whether a magnet has a net moment or is an antiferromagnet in 40 of 65, gave a net moment to 25 of the 51 antiferromagnets, and gave moments to all 6 that have no magnetic order. Its competing phases and elements may have used one too. Put on one zero, their energies agreed within 0.13 meV per atom in nine of ten, but about one magnetic run in fifty ended in another state."}, "notes": ["The moments are spins alone, and a site's is that within a sphere whose radius is about 0.4 of its atom's shortest bond.", "The values with spin–orbit coupling rest on a further run, with no atom moved and the spins started along c. All the others leave it out.", "The polarisation is averaged over about 0.1 eV.", "Eu's filled 4f levels lie too high, and can add states of one spin at the Fermi level, so the polarisation may be far too large.", "r²SCAN puts Eu's filled 4f levels too high, which narrows the gap of a compound of divalent Eu or closes it, and its volume can be 5% too small.", "r²SCAN can choose the wrong magnetic order in a metal."], "caution": "Some of these results are doubtful; see the notes after them.", "structure": {"cell": {"a": 8.039, "b": 4.851, "c": 8.963}, "sites": [["Eu", "4c", 0.0143, 0.25, 0.191], ["Mg", "4c", 0.1485, 0.25, 0.5661], ["Pb", "4c", 0.2697, 0.25, 0.8914]], "relaxed_in": "r²SCAN", "starting_structure": "a calculated one from the Materials Project"}, "values": {"magnetic_order": "ferromagnetic", "kind_of_order_is_decided_in_this_method": false, "net_moment_μB_per_formula_unit": 7.02, "magnetisation_T": 0.94, "site_moments_μB": {"Eu": 6.92, "Pb": -0.06}, "spin_polarisation_at_fermi_level_percent": 86, "with_spin_orbit": {"sizes_of_spin_moments_μB": {"Eu": 6.89}, "net_spin_moment_μB_per_formula_unit": 7.03}, "without_it_on_the_same_k_points": {"sizes_of_spin_moments_μB": {"Eu": 6.92}, "net_spin_moment_μB_per_formula_unit": 7.02}, "list_of_orders": [{"order": "parallel spins", "energy_meV_per_magnetic_atom": 0}, {"order": "spins opposed in half of the Eu–Eu pairs at 4.16 Å, none at 4.20 Å and none at 6.05 Å", "energy_meV_per_magnetic_atom": 4.5}, {"order": "spins opposed in none of the Eu–Eu pairs at 4.16 Å, half at 4.20 Å and half at 6.05 Å", "energy_meV_per_magnetic_atom": 10.5}, {"order": "spins opposed in half of the Eu–Eu pairs at 4.16 Å, none at 4.20 Å and all at 6.05 Å", "energy_meV_per_magnetic_atom": 10.7}, {"order": "spins opposed in all of the Eu–Eu pairs at 4.16 Å, none at 4.20 Å and none at 6.05 Å", "energy_meV_per_magnetic_atom": 17.9}]}, "ground_state": {"method": "r²SCAN", "program": "dft", "energy_above_hull_meV_per_atom": 0}, "notes_on_the_results": {"notes": ["By their coarse meshes of k-points, the list's energies can be several meV off.", "The magnetic order is undecided, since the lowest states are too close to rank with confidence. One of them has opposed spins and no net moment, and the values are for another.", "This is the lowest state found from 11 collinear starts. The list's distances and energies, per Eu, are from rougher runs with fewer k-points, on the structure relaxed from parallel spins. With the two compared states relaxed and with the full k-points, the best other state of short period lies 9.0 meV per Eu higher. An order that turns over less often, as with two layers up and two down, lies closer to parallel spins, at +3.4 meV per Eu with the full k-points, but isn't counted as the best other state. The list leaves out further states, from +12.3 up.", "Spin–orbit coupling takes the ground state's density of states at the Fermi level from 0.28 to 0.65 per eV per atom. So large a change may come from a sharp peak, and is then unreliable."]}}